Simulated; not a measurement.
{"formula": "BiCu2Se3", "space_group": "Cc", "property": "Bader charges", "method": {"name": "r²SCAN+rVV10, with Bader's analysis of the density", "program": "our DFT code", "known_error": "In our tests on over 100 crystals, our DFT code's and VASP's mean charges of an element differed by 0.01 e in the median, and by about 0.3 e at most, in perchlorates, where our DFT code's match a calculation with all the electrons."}, "notes": ["A Bader charge is not an oxidation state: in a salt it's usually smaller, and in an alloy it also counts how the atoms share the space.", "Our own script averages the atoms' charges, and gives any maximum of the density on a bond between two like atoms of a non-metal or metalloid to those atoms.", "Electrons between the atoms, as in an electride, count as an atom's unless the density has a maximum there.", "The values leave out spin–orbit coupling."], "values": {"mean_charges_e": {"Bi": 1.01, "Cu": 0.45, "Se": -0.64}, "mean_basin_volumes_Å3": {"Bi": 27.5, "Cu": 14.7, "Se": 28.1}}, "structure": {"cell": {"a": 6.571, "b": 13.74, "c": 6.523, "beta": 106.7}, "sites": [["Bi", "4a", 0, 0.0976, 0], ["Cu", "4a", 0.0209, 0.4274, 0.9585], ["Cu", "4a", 0.026, 0.2648, 0.4609], ["Se", "4a", 0.3898, 0.2155, 0.5857], ["Se", "4a", 0.3935, 0.3849, 0.0667], ["Se", "4a", 0.4342, 0.081, 0.0804]], "relaxed_in": "r²SCAN+rVV10", "starting_structure": "a calculated one from the Alexandria database"}, "ground_state": {"method": "r²SCAN+rVV10", "program": "our DFT code", "energy_above_hull_meV_per_atom": 76, "magnetic_order": "none"}, "run_times": {"this_property": ["Our DFT code, r²SCAN+rVV10 single point with Bader charges (12 atoms, 320 k-points): 61 s on 16 vCPUs (Intel Xeon)."]}}